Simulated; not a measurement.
{"subject": "A step of wet etching: the Al–O bond of AlCl₂(H₂O)–OAl(OH)₂(H₂O), attacked in water by H₃PO₄, with 3 further water molecules", "context": "The cluster is a free molecule that stands for one site of Al₂O₃, with no lattice to hold it. A metal starts with at most four neighbours here, fewer than it has in many solids, and so may react far more easily than its film. Its levels include its uptake of water, which is taken to be fast, so they aren't like for like with a nonmetal's. It can take up only the case's own few waters, which it shares with any second metal, so it may still have too few. The etchant is met in hot phosphoric acid. Clusters and etchants are crossed systematically, so this needn't be a workable etch, and one step's rate isn't a film's etch rate.", "cluster_smiles": "[OH][Al]([OH])(<-[OH2])[O:2][Al:1](<-[OH2])([Cl])[Cl]", "etchant_smiles": "[OH:3]P(O)(O)=O", "numbered_atoms": "1 is the centre, 2 leaves it, and 3 or an atom like it attacks. Protons on N, O, S and halogens are free to move, so the names are of the starting forms.", "total_charge": 0, "method": {"search": "A learned potential (OrbMol-v2), with a correction for the solvent that we fitted to DFT, searched at random for the complexes, intermediates and saddles, with protons passing directly or by way of the other molecules. It kept only paths on which the named etchant breaks the named bond, though a water may bind the centre too, and which leave the cluster's other bonds whole. So an attack by another of the molecules, on another bond or on a capping group may be faster. It also left out structures with a further bridge to a metal, which can be much lower. Most of that search ran on a quicker network that we taught to copy the potential, which then refined the lowest. A second search tried more of the waters on each metal, and other ways of sharing them and their protons, at the minima and saddles of the likelier paths, and a third did so again at those that then seemed to decide the barrier. DFT converged those that seemed clearly lower, and ωB97M-V chose among them. B3LYP-D4 binds each of a metal's ligands about 10 kJ/mol more weakly than ωB97M-V. That, and its liking for H₃O⁺, were then allowed for in choosing those forms, the paths and the side wells. All structures are closed shells, so no path by way of radicals, or of the solid's own electrons and holes, was searched.", "structures_and_vibrations": "B3LYP-D4 in PySCF, in a C-PCM continuum of water with SMD's radii (but at least 2 Å for metals), then converged the lowest candidates, followed each saddle downhill to both its ends by relaxations in short steps, and gave the vibrations, by differences of its forces. Its basis is def2-SVP on H to F, and def2-TZVP on heavier atoms without the main groups' f functions, with diffuse functions on N, chalcogens and halogens. Every structure, vibration and energy here is from DFT or beyond. ", "energies": "Final energies are single points by PySCF, in the def2-TZVPD basis with density fitting, in SMD's continuum of water at 25 °C, with SMD18's radii for Br and I and at least 2 Å for each metal. Elements past Kr have def2's scalar-relativistic core potentials, and there is no other relativity, no spin–orbit coupling and no counterpoise correction. The second continuum is C-PCM, with 1.2 times the van der Waals radii (1.32 Å for H, and at least 2.4 Å for metals) and no surface tensions. The values in a vacuum are on the same structures. There most ions with two or more negative charges don't bind their last electrons, which only the basis holds in. CCSD(T) is a composite estimate of its basis limit in a vacuum, with ωB97M-V's solvation energy added: Hartree–Fock in quadruple zeta, MP2's correlation extrapolated from triple and quadruple zeta (both by PySCF), and Psi4's DLPNO-CCSD(T) less its local MP2 in triple zeta, with its normal cut-offs, but for a tight one on pairs and looser ones on triples. The bases are jun-cc-pV(n+d)Z for H, B to F and Al to Cl, cc-pwCVnZ for the d block, and aug-cc-pwCVnZ less its highest diffuse shell for the heavier p block, with core potentials from Cu on. The d block's outer cores and the heavier p block's d shells are correlated, and other cores are frozen. On 14 small reactions of ours, the local approximation was 0.014 eV (0.6% of their mean size) from canonical CCSD(T) on average, and at most 0.04 eV (3%), and bound every complex a little too weakly.", "charges_and_bond_orders": "Charges, Wiberg's bond orders (both in intrinsic atomic orbitals) and frontier levels are ωB97M-V's in SMD. Atoms are numbered by their lines in that point's own structure, and angles are in degrees.", "free_energies": "A free energy adds to each method's energy the zero-point and thermal terms of a rigid rotor and harmonic oscillator, with Grimme's free-rotor entropy for soft modes, at 1 mol/L. Each state is the lowest arrangement that was found for it, with no symmetry number or entropy of conformers, so values are for one bond. Changes of conformer and of hydrogen bonds, the moves of protons away from an intermediate's centre or within the reactants' and products' complexes, and a metal's uptake of water are all taken to be fast.", "barriers_and_rates": "The barrier is the largest rise in free energy along the path, from the separate reactants, their complex, or any intermediate that is reached before that rise's top. B3LYP-D4, with estimated thermal terms, judges which minima off the path are so reached. But where such a minimum seemed deep enough to raise the barrier, and its way in lay within about 30 kJ/mol of that top, ωB97M-V at 25 °C settles it for all methods. Every method's barrier is along the path that is lowest by ωB97M-V, which needn't be its own lowest. Rates are Eyring's, with no tunnelling or recrossing. The continuum is that of pure water at 25 °C at every temperature, which is a rough stand-in for a hot or concentrated bath, and its own entropy is counted in the energy. Bringing molecules together costs a gas's entropy here, so a barrier from the separate reactants probably grows too fast with temperature, by roughly 15 kJ/mol in 100 K, and these rates give no reliable activation energy."}, "known_errors": "These calculations missed their check against measurements, in every method. On 31 measured rates of molecules in water, ωB97M-V's barriers are 13 kJ/mol (17%) off on average, which is over a hundredfold in rate. It orders 49 of 53 clearly different pairs of molecules' rates rightly, but its differences are about as far off as the measured ones are large. Against 19 etch rates of Si, Ge and their compounds, each taken as one site's barrier, it's 27 kJ/mol (30%) off, and orders only 16 of 21 clear pairs rightly, so it doesn't predict selectivities. Its 22 activation energies are 30 kJ/mol (51%) too low on average. No molecule tested an oxidation, fluoride's attack on Si, or any bond of Si or Ge but Si–O, and nothing tested HfO₂, ZrO₂, a low-k film or any III–V compound but AlN. For metals, ωB97M-V's barriers are 15 kJ/mol (29%) too low on average for eight exchanges on dissolved Al and Ga. Against nine etch rates of metals' oxides they are 44 (54%) too low, and order only 8 of 14 clear pairs rightly. In our own tests, three new searches in place of the one, with an earlier and less thorough way of following them up, moved 102 barriers by 4 kJ/mol (6%) on average, 13 of them by over 10, and by at most 26. Converging and vibrating the structures again in a triple-zeta basis on every atom moved 21 smaller cases' barriers by 1.2 kJ/mol (1.4%) on average, and by at most 4. The forces leave out the grid's response. Adding it, on a finer grid, moved 34 structures' free energies by 0.3 kJ/mol on average (0.4% of a typical barrier), and by at most 3.", "separate_reactants": {"about": "The zero of every level is the cluster alone at 1 mol/L, and the etchant together with its waters at 1 mol/L, each in the continuum. The cluster's form has OH(Al) and OH(Al)(Al) in place of the named form's O(Al)(Al) and OH₂(Al), since none was found that is clearly lower by ωB97M-V. Its metal has taken up no more water there, so the other levels include any that it then binds.", "cluster": {"centre": "Al6", "centre's_charge": 1.28, "centre's_neighbours": [{"atoms": "Al6–O5", "group": "OH(Al), which leaves", "length_ang": 1.819, "bond_order": 0.43, "charge": -0.89, "hydrogen_bonds_accepted": 0}, {"atoms": "Al6–O7", "group": "OH", "length_ang": 1.75, "bond_order": 0.56, "charge": -0.91, "hydrogen_bonds_accepted": 1, "angle_from_the_leaving_atom": 100}, {"atoms": "Al6–Cl8", "group": "Cl", "length_ang": 2.155, "bond_order": 0.81, "charge": -0.46, "hydrogen_bonds_accepted": 0, "angle_from_the_leaving_atom": 110}, {"atoms": "Al6–Cl9", "group": "Cl", "length_ang": 2.153, "bond_order": 0.81, "charge": -0.46, "hydrogen_bonds_accepted": 0, "angle_from_the_leaving_atom": 108}], "highest_filled_eV": -10.762, "lowest_empty_eV": 0.358, "imaginary_modes_counted_as_real_per_cm": ["12i"]}, "etchant_with_its_waters": {"molecules": "H₃PO₄ + 3 H₂O", "highest_filled_eV": -11.023, "imaginary_modes_counted_as_real_per_cm": ["14i"]}}, "mechanism": "binding first: the metal takes a new group, beside its waters or in place of one, and the bond breaks afterwards", "lowest_path_found": [{"point": "the reactants' complex", "molecules": "Al₂H₁₃O₈Cl₂⁺ + H₂PO₄⁻", "free_energy_at_25_C_kJ_per_mol": {"ωB97M-V": -44.5, "PBE0-D3(BJ)": -38.3, "r²SCAN-D4": -55.5, "LC-ωPBE-D3(BJ)": -42.3, "ωB97M-V in C-PCM": -56.9}, "energy_without_thermal_terms_by_ωB97M-V_kJ_per_mol": -138.6, "centre": "Al6", "centre's_charge": 1.25, "centre's_neighbours": [{"atoms": "Al6–O5", "group": "OH(Al), which leaves", "length_ang": 1.891, "bond_order": 0.38, "charge": -0.89, "hydrogen_bonds_accepted": 0}, {"atoms": "Al6–O4", "group": "OH", "length_ang": 1.792, "bond_order": 0.54, "charge": -0.9, "hydrogen_bonds_accepted": 1, "angle_from_the_leaving_atom": 89}, {"atoms": "Al6–Cl8", "group": "Cl", "length_ang": 2.276, "bond_order": 0.64, "charge": -0.5, "hydrogen_bonds_accepted": 1, "angle_from_the_leaving_atom": 91}, {"atoms": "Al6–Cl9", "group": "Cl", "length_ang": 2.393, "bond_order": 0.57, "charge": -0.6, "hydrogen_bonds_accepted": 0, "angle_from_the_leaving_atom": 177}, {"atoms": "Al6–O15", "group": "OH", "length_ang": 1.795, "bond_order": 0.52, "charge": -0.9, "hydrogen_bonds_accepted": 1, "angle_from_the_leaving_atom": 89}]}, {"point": "saddle 1", "what": "Between the two ends of its descents, Al6–O12 forms.", "unstable_mode_per_cm": "109i", "that_mode_mostly_changes": ["Al6–O12"], "free_energy_at_25_C_kJ_per_mol": {"ωB97M-V": -21.3, "PBE0-D3(BJ)": -11.2, "r²SCAN-D4": -23.6, "LC-ωPBE-D3(BJ)": -19.0, "ωB97M-V in C-PCM": -31.4}, "energy_without_thermal_terms_by_ωB97M-V_kJ_per_mol": -108.2, "centre": "Al6", "centre's_charge": 1.23, "centre's_neighbours": [{"atoms": "Al6–O5", "group": "OH(Al), which leaves", "length_ang": 1.793, "bond_order": 0.47, "charge": -0.88, "hydrogen_bonds_accepted": 0}, {"atoms": "Al6–Cl8", "group": "Cl", "length_ang": 2.248, "bond_order": 0.68, "charge": -0.49, "hydrogen_bonds_accepted": 1, "angle_from_the_leaving_atom": 100}, {"atoms": "Al6–Cl9", "group": "Cl", "length_ang": 2.172, "bond_order": 0.77, "charge": -0.46, "hydrogen_bonds_accepted": 0, "angle_from_the_leaving_atom": 113}, {"atoms": "Al6–O12", "group": "O(P)", "length_ang": 2.625, "bond_order": 0.14, "charge": -1.0, "hydrogen_bonds_accepted": 1, "angle_from_the_leaving_atom": 78}, {"atoms": "Al6–O15", "group": "OH", "length_ang": 1.756, "bond_order": 0.59, "charge": -0.91, "hydrogen_bonds_accepted": 1, "angle_from_the_leaving_atom": 119}]}, {"point": "intermediate 1", "what": "an intermediate with the bond whole, and a new group other than water on the metal", "molecules": "Al₂H₁₁PO₁₀Cl₂ + 2 H₂O", "free_energy_at_25_C_kJ_per_mol": {"ωB97M-V": -54.9, "PBE0-D3(BJ)": -46.1, "r²SCAN-D4": -55.3, "LC-ωPBE-D3(BJ)": -51.9, "ωB97M-V in C-PCM": -71.3}, "energy_without_thermal_terms_by_ωB97M-V_kJ_per_mol": -146.6, "centre": "Al6", "centre's_charge": 1.2, "centre's_neighbours": [{"atoms": "Al6–O5", "group": "OH(Al), which leaves", "length_ang": 1.907, "bond_order": 0.37, "charge": -0.88, "hydrogen_bonds_accepted": 0}, {"atoms": "Al6–O7", "group": "OH₂", "length_ang": 1.982, "bond_order": 0.33, "charge": -0.7, "hydrogen_bonds_accepted": 0, "angle_from_the_leaving_atom": 171}, {"atoms": "Al6–Cl8", "group": "Cl", "length_ang": 2.336, "bond_order": 0.59, "charge": -0.53, "hydrogen_bonds_accepted": 1, "angle_from_the_leaving_atom": 95}, {"atoms": "Al6–Cl9", "group": "Cl", "length_ang": 2.275, "bond_order": 0.66, "charge": -0.55, "hydrogen_bonds_accepted": 0, "angle_from_the_leaving_atom": 94}, {"atoms": "Al6–O12", "group": "O(P)", "length_ang": 1.835, "bond_order": 0.41, "charge": -1.0, "hydrogen_bonds_accepted": 0, "angle_from_the_leaving_atom": 84}, {"atoms": "Al6–O15", "group": "OH₂", "length_ang": 2.009, "bond_order": 0.31, "charge": -0.71, "hydrogen_bonds_accepted": 0, "angle_from_the_leaving_atom": 90}]}, {"point": "saddle 2", "what": "Between the two ends of its descents, Al6–O5 breaks.", "unstable_mode_per_cm": "97i", "that_mode_mostly_changes": ["O5–Al6"], "free_energy_at_25_C_kJ_per_mol": {"ωB97M-V": -22.1, "PBE0-D3(BJ)": -10.2, "r²SCAN-D4": -24.8, "LC-ωPBE-D3(BJ)": -19.1, "ωB97M-V in C-PCM": -24.0}, "energy_without_thermal_terms_by_ωB97M-V_kJ_per_mol": -124.3, "centre": "Al6", "centre's_charge": 1.21, "centre's_neighbours": [{"atoms": "Al6–O5", "group": "OH(Al), which leaves", "length_ang": 2.576, "bond_order": 0.14, "charge": -0.88, "hydrogen_bonds_accepted": 1}, {"atoms": "Al6–O7", "group": "OH", "length_ang": 1.778, "bond_order": 0.53, "charge": -0.9, "hydrogen_bonds_accepted": 2, "angle_from_the_leaving_atom": 78}, {"atoms": "Al6–Cl8", "group": "Cl", "length_ang": 2.237, "bond_order": 0.7, "charge": -0.53, "hydrogen_bonds_accepted": 0, "angle_from_the_leaving_atom": 177}, {"atoms": "Al6–Cl9", "group": "Cl", "length_ang": 2.189, "bond_order": 0.75, "charge": -0.49, "hydrogen_bonds_accepted": 0, "angle_from_the_leaving_atom": 80}, {"atoms": "Al6–O12", "group": "O(P)", "length_ang": 1.755, "bond_order": 0.55, "charge": -1.03, "hydrogen_bonds_accepted": 0, "angle_from_the_leaving_atom": 82}]}, {"point": "the products' complex", "molecules": "AlH₂PO₅Cl₂²⁻ + AlH₁₁O₆²⁺ + H₂O", "free_energy_at_25_C_kJ_per_mol": {"ωB97M-V": -49.0, "PBE0-D3(BJ)": -44.6, "r²SCAN-D4": -55.5, "LC-ωPBE-D3(BJ)": -48.6, "ωB97M-V in C-PCM": -50.8}, "energy_without_thermal_terms_by_ωB97M-V_kJ_per_mol": -137.4, "centre": "Al6", "centre's_charge": 1.24, "centre's_neighbours": [{"atoms": "Al6–O5", "group": "OH₂(Al), which leaves", "length_ang": 3.805, "bond_order": 0, "charge": -0.72, "hydrogen_bonds_accepted": 0}, {"atoms": "Al6–O7", "group": "OH", "length_ang": 1.764, "bond_order": 0.54, "charge": -0.9, "hydrogen_bonds_accepted": 2}, {"atoms": "Al6–Cl8", "group": "Cl", "length_ang": 2.181, "bond_order": 0.75, "charge": -0.48, "hydrogen_bonds_accepted": 1}, {"atoms": "Al6–Cl9", "group": "Cl", "length_ang": 2.163, "bond_order": 0.8, "charge": -0.47, "hydrogen_bonds_accepted": 0}, {"atoms": "Al6–O12", "group": "O(P)", "length_ang": 1.747, "bond_order": 0.55, "charge": -1.02, "hydrogen_bonds_accepted": 0}]}], "barrier": {"at_25_C_kJ_per_mol": {"ωB97M-V": 32.8, "PBE0-D3(BJ)": 36.0, "r²SCAN-D4": 31.9, "LC-ωPBE-D3(BJ)": 32.7, "ωB97M-V in C-PCM": 47.3}, "range_over_the_methods_kJ_per_mol": 15.4, "that_range_as_percent_of_ωB97M-V's_barrier": 47, "by_ωB97M-V_it_runs": "from intermediate 1 to saddle 2", "its_parts_by_ωB97M-V_kJ_per_mol": {"energy_in_a_vacuum": 290.1, "the_continuum": -267.7, "zero_point_energy": 7.7, "thermal_enthalpy": -3.3, "minus_T_times_entropy": 6.0}, "the_same_rise_by_the_structures'_B3LYP-D4_kJ_per_mol": 34.4}, "rates": [{"celsius": 25, "barrier_by_ωB97M-V_kJ_per_mol": 32.8, "log10_of_the_rate_per_second_with_1_mol_per_L_of_etchant": {"ωB97M-V": 7.0, "PBE0-D3(BJ)": 6.5, "r²SCAN-D4": 7.2, "LC-ωPBE-D3(BJ)": 7.1, "ωB97M-V in C-PCM": 4.5}}, {"celsius": 80, "barrier_by_ωB97M-V_kJ_per_mol": 33.9, "log10_of_the_rate_per_second_with_1_mol_per_L_of_etchant": {"ωB97M-V": 7.9, "PBE0-D3(BJ)": 7.4, "r²SCAN-D4": 8.2, "LC-ωPBE-D3(BJ)": 7.9, "ωB97M-V in C-PCM": 5.7}}, {"celsius": 160, "barrier_by_ωB97M-V_kJ_per_mol": 35.6, "log10_of_the_rate_per_second_with_1_mol_per_L_of_etchant": {"ωB97M-V": 8.7, "PBE0-D3(BJ)": 8.3, "r²SCAN-D4": 8.9, "LC-ωPBE-D3(BJ)": 8.7, "ωB97M-V in C-PCM": 6.9}}], "net_reaction": {"about": "That bond's reaction with the neutral reagent, between separate molecules in the continuum with no explicit water, each at 1 mol/L but for water, which is pure. The form of [OH][Al]([OH])(<-[OH2])[O][Al](<-[OH2])([Cl])[Cl] that is used has OH(Al) and OH(Al)(Al) in place of the named form's O(Al)(Al) and OH₂(Al), since none was found that is clearly lower by ωB97M-V. Against eight measured equilibria, ωB97M-V's net reactions are 28 kJ/mol (109%) too favourable for the four in which HF replaces a borate's OH, and 6 (47%) off on average for the rest.", "smiles": "O=P(O)(O)O + [OH][Al]([OH])(<-[OH2])[O][Al](<-[OH2])([Cl])[Cl] >> O=P(O)(O)[O][Al](<-[OH2])([Cl])[Cl] + [OH][Al]([OH])([OH])<-[OH2]", "free_energy_at_25_C_kJ_per_mol": {"ωB97M-V": 8.0, "PBE0-D3(BJ)": 10.6, "r²SCAN-D4": 11.0, "LC-ωPBE-D3(BJ)": 8.3, "CCSD(T)": 5.8, "ωB97M-V in C-PCM": 12.1}, "energy_without_thermal_terms_by_ωB97M-V_kJ_per_mol": 12.3}, "other_saddles_or_held_points": {"about": "These are the structures' own B3LYP-D4 energies, with no thermal terms, above the reactants' complex. None is on the paths above.", "list": [{"between": ["intermediate 1", "an intermediate with the bond whole, and a new group other than water on the metal"], "is_a_saddle": true, "energy_kJ_per_mol": 24.0, "changing_bonds_ang": ["O–H 1.07", "O–H 1.21", "O–H 1.40", "O–H 1.22"]}, {"between": ["the reactants' complex", "an intermediate with the bond whole, and a new group other than water on the metal"], "is_a_saddle": true, "energy_kJ_per_mol": 32.6, "changing_bonds_ang": ["Al–O 2.61"]}]}, "starts_in_the_search": 10982, "series": ["MCl₂(H₂O)–OM(OH)₂(H₂O), in which what changes is the element M", "AlCl₂(H₂O)–OAl(OH)₂(H₂O) with each etchant"], "structures_ang": {"the separate cluster": ["O -2.290 -1.259 1.326", "Al -0.716 -0.586 1.120", "O -0.046 -0.225 2.669", "O 0.404 -1.656 0.121", "O -0.722 0.831 -0.040", "Al 0.448 1.395 -1.314", "O 1.242 -0.122 -1.676", "Cl 1.769 2.876 -0.476", "Cl -0.681 2.215 -2.953", "H -2.800 -1.521 0.548", "H 0.825 0.193 2.715", "H 0.880 -1.161 -0.658", "H 1.033 -2.251 0.562", "H 2.134 -0.154 -2.049", "H -1.479 1.426 0.107"], "the reactants' complex": ["O -1.884 1.449 -1.050", "Al -0.953 -0.204 -1.057", "O -1.868 -0.736 0.532", "O 2.182 1.378 1.609", "O 0.460 0.470 -0.095", "Al 1.232 2.151 0.300", "O -0.017 0.254 -2.715", "Cl 2.190 2.252 -1.762", "Cl 2.148 4.274 0.918", "O 1.478 -1.980 0.823", "P 1.004 -1.871 2.261", "O -0.497 -1.775 2.411", "O 1.759 -0.699 2.987", "O 1.548 -3.103 3.135", "O -0.424 2.840 0.387", "O -0.157 -1.964 -1.149", "O -2.375 -0.903 -2.183", "H -1.360 2.145 -0.455", "H -1.319 -1.156 1.295", "H 1.927 0.154 2.411", "H 2.765 1.985 2.085", "H 1.069 -3.933 2.973", "H -0.520 0.553 -3.490", "H 0.718 0.900 -2.572", "H -2.676 -1.263 0.434", "H -2.516 -1.863 -2.242", "H -0.490 3.801 0.457", "H -2.048 1.871 -1.908", "H 0.489 -2.120 -0.375", "H 0.330 -2.169 -1.964", "H -3.252 -0.483 -2.178", "H 1.055 -0.257 0.178"], "saddle 1": ["O 0.188 1.835 0.347", "Al -0.902 0.482 1.155", "O 0.603 0.194 2.344", "O -1.920 -0.662 2.075", "O -0.211 -0.822 -0.085", "Al 0.166 -0.982 -1.830", "O -3.720 -1.207 -0.641", "Cl -1.339 -2.552 -2.396", "Cl -0.474 0.724 -3.012", "O 2.968 0.181 1.314", "P 3.169 0.211 -0.174", "O 2.002 0.706 -1.009", "O 4.458 1.142 -0.398", "O 3.598 -1.205 -0.740", "O 1.660 -1.778 -2.297", "O -1.522 1.977 2.315", "O -2.332 0.954 -0.097", "H -0.210 2.608 -0.080", "H 0.520 -0.601 2.894", "H -2.558 -1.176 1.562", "H 1.538 0.180 1.941", "H -3.103 -1.703 -1.217", "H 4.723 1.235 -1.329", "H 0.952 1.485 -0.241", "H -4.531 -1.108 -1.165", "H -2.929 0.178 -0.329", "H 1.591 -2.667 -2.672", "H 2.893 -1.548 -1.397", "H -2.107 1.696 3.038", "H -0.855 2.563 2.712", "H -2.065 1.345 -0.946", "H -0.253 -1.685 0.358"], "intermediate 1": ["O 0.829 3.599 0.345", "Al 0.377 1.941 0.123", "O -0.668 1.630 -1.280", "O 1.967 1.083 -0.117", "O -0.451 1.266 1.563", "Al -1.452 -0.357 1.528", "O -2.478 -2.021 1.197", "Cl -0.089 -1.449 3.079", "Cl -2.951 0.348 3.088", "O 1.184 -2.402 -1.036", "P -0.231 -1.691 -1.079", "O -0.325 -0.794 0.148", "O -1.325 -2.700 -1.204", "O -0.168 -0.713 -2.332", "O -2.638 0.423 0.107", "O 2.374 -1.226 1.081", "O 2.515 0.335 -2.535", "H 0.136 4.263 0.452", "H -0.837 2.366 -1.885", "H 2.221 0.862 -1.078", "H 2.155 0.246 0.408", "H -2.199 -2.458 0.348", "H -2.439 -2.702 1.889", "H 1.767 -2.034 -0.315", "H 1.684 -1.344 1.775", "H 2.595 1.048 -3.188", "H -3.359 0.988 0.428", "H -2.105 0.963 -0.538", "H -0.397 0.236 -2.049", "H 3.224 -1.446 1.494", "H 1.668 -0.111 -2.739", "H -0.584 1.852 2.323"], "saddle 2": ["O 2.772 -0.008 0.183", "Al 0.885 0.446 -0.004", "O 1.485 2.270 0.275", "O -0.945 1.051 -0.263", "O 0.429 -1.306 -0.182", "Al -1.922 -2.178 0.407", "O -1.755 -0.794 1.512", "Cl -3.963 -2.873 1.003", "Cl -0.721 -3.954 0.850", "O -0.081 -2.182 -2.580", "P -1.518 -1.465 -2.646", "O -2.209 -1.835 -1.290", "O -2.269 -2.009 -3.818", "O -1.274 0.051 -2.662", "O 0.572 0.323 1.894", "O 1.090 0.769 -1.900", "O 0.716 2.926 2.736", "H 3.454 0.668 0.033", "H 1.238 2.709 1.133", "H -1.509 0.573 0.396", "H -1.274 0.747 -1.164", "H -2.480 -0.679 2.143", "H 3.098 -0.841 -0.198", "H 0.328 -1.926 -1.696", "H 0.940 -1.931 0.348", "H 1.331 2.905 -0.443", "H -0.311 -0.149 1.990", "H 0.527 1.159 2.413", "H 0.249 0.487 -2.395", "H 1.844 0.347 -2.342", "H -0.085 3.457 2.874", "H 1.357 3.242 3.394"], "the products' complex": ["O 0.399 -1.152 0.242", "Al 0.886 -0.446 -1.490", "O 1.482 -0.056 -3.130", "O -0.776 -1.149 -2.130", "O 0.068 1.268 -1.144", "Al 0.925 1.629 2.545", "O 1.882 0.270 1.952", "Cl 1.322 3.338 1.251", "Cl 1.461 2.113 4.584", "O -2.023 1.565 0.316", "P -1.968 0.787 1.609", "O -0.784 1.272 2.500", "O -3.285 1.078 2.482", "O -1.926 -0.719 1.449", "O 1.803 -2.195 -1.700", "O 2.495 0.269 -0.612", "O -2.894 -1.799 -0.785", "H -0.535 -1.077 0.597", "H 1.362 0.861 -3.405", "H -1.614 -1.386 -1.608", "H -1.041 -0.871 -3.020", "H 2.482 -0.187 2.560", "H 0.955 -0.788 0.982", "H -0.794 1.352 -0.601", "H 0.660 1.952 -0.786", "H -3.453 2.022 2.643", "H 1.469 -2.955 -1.196", "H 1.962 -2.502 -2.607", "H 2.476 0.322 0.386", "H 3.350 -0.104 -0.878", "H -3.677 -1.324 -1.102", "H -2.670 -1.388 0.094"]}, "run_times": ["search by a learned potential (OrbMol-v2) plus a model of solvation (32 atoms): 751 s on 32 vCPUs (AMD EPYC).", "convergence of saddles, with the descents to their ends, by B3LYP-D4 in C-PCM water, in PySCF, 9 runs (32 atoms): 464 to 1,548 s each on 16 vCPUs (AMD EPYC, Intel Xeon).", "relaxation of the lowest candidates by B3LYP-D4 in C-PCM water, in PySCF, 5 runs (32 atoms): 220 to 1,083 s each on 16 vCPUs (AMD EPYC, Intel Xeon).", "search by a learned potential (OrbMol-v2) plus a model of solvation, 8 runs (13 to 32 atoms): 82 to 2,484 s each on 16 vCPUs (AMD EPYC, Intel Xeon).", "vibrations by B3LYP-D4 in C-PCM water, in PySCF, 5 runs (32 atoms): 1,272 to 1,550 s each on 32 vCPUs (AMD EPYC).", "def2-TZVPD single points in PySCF, in four functionals in SMD water, and in ωB97M-V also in C-PCM and a vacuum, 12 runs (32 atoms): 1,164 to 1,862 s each on 8 vCPUs (AMD EPYC, Intel Xeon).", "relaxation of the lowest candidates by B3LYP-D4 in C-PCM water, in PySCF, 3 runs (13 to 15 atoms): 161 to 209 s each on 8 vCPUs (AMD EPYC).", "vibrations by B3LYP-D4 in C-PCM water, in PySCF, 5 runs (13 to 17 atoms): 196 to 293 s each on 16 vCPUs (AMD EPYC, Intel Xeon).", "def2-TZVPD single points in PySCF, in four functionals in SMD water, and in ωB97M-V also in C-PCM and a vacuum, 7 runs (8 to 17 atoms): 113 to 371 s each on 4 vCPUs (AMD EPYC, Intel Xeon).", "relaxation of the lowest candidates by B3LYP-D4 in C-PCM water, in PySCF, 4 runs (8 to 17 atoms): 66 to 276 s each on 4 vCPUs (AMD EPYC, Intel Xeon).", "search by a learned potential (OrbMol-v2) plus a model of solvation, 2 runs (8 to 10 atoms): 161 to 229 s each on 4 vCPUs (AMD EPYC).", "vibrations by B3LYP-D4 in C-PCM water, in PySCF, 2 runs (8 to 10 atoms): 79 to 184 s each on 4 vCPUs (AMD EPYC)."]}